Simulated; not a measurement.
{"formula": "Rh2SiAs", "space_group": "Pmn2_1", "property": "orbital make-up of the electronic states", "method": {"name": "r²SCAN, with Löwdin's projections of the states", "program": "our DFT code", "known_error": "In our tests on 61 crystals, our DFT code and VASP agreed within 0.05 eV on a centre and 1 point on a share nine times in ten, but another choice of orbitals often changes a share by 10 to 60% of itself, and typically moves a centre by 0.1 eV, or by 0.3 for an early metal's d and 0.7 for a metal's p."}, "notes": ["Our DFT code projects the states on free atoms' orbitals, made orthogonal by Löwdin's method, and our own script averages over energy, so counts and shares are approximate.", "A shell's centre is the mean energy of the middle 80% of its filled states, over all its element's atoms, and its marks are the means around their 10% and 90% points. Its count includes its share of the bonds, so a formally empty shell has one too.", "Energies are from the Fermi level, and states are counted down to −12 eV, or −17 for Si 3p, As 4s and As 4p. A shell may have gaps between its marks, so its centre is a mean and needn't be a level. Weight in a distant band can pull a mark far out, and the centre too.", "Densities of states are of both spins, and are converged to about 5%, except beside narrow peaks and in dips. Those at the Fermi level are averaged over about 0.1 eV, so beside a steep edge they take in its tail.", "The rest of the states lies in shells that aren't named, such as most elements' outer s, or in no orbital, as between the atoms. Most metals' empty p shells aren't projected on, so their neighbours' counts and shares take in part of that weight."], "structure": {"cell": {"a": 3.508, "b": 5.496, "c": 6.099}, "sites": [["Rh", "2a", 0, 0.2471, 0], ["Rh", "2a", 0, 0.7556, 0.1006], ["Si", "2a", 0, 0.0563, 0.3847], ["As", "2a", 0, 0.5702, 0.7261]], "relaxed_in": "r²SCAN", "starting_structure": "a calculated one from the Open Quantum Materials Database"}, "values": {"filled_shells": {"Rh 4d": {"electrons_per_atom": 8.3, "centre_eV": -3.3, "lower_mark_eV": -5.8, "upper_mark_eV": -1.3}, "Si 3p": {"electrons_per_atom": 2.6, "centre_eV": -4.21, "lower_mark_eV": -7.7, "upper_mark_eV": -1.3}, "As 4s": {"electrons_per_atom": 1.6, "centre_eV": -12.24, "lower_mark_eV": -13.5, "upper_mark_eV": -6.0}, "As 4p": {"electrons_per_atom": 3.3, "centre_eV": -4.83, "lower_mark_eV": -7.5, "upper_mark_eV": -1.5}}, "states_at_the_fermi_level_per_eV_per_atom": 0.15, "mean_states_per_eV_per_atom_in_ranges_from_the_fermi_level": {"−1.5 to 0 eV": 0.49, "−0.3 to 0 eV": 0.16, "0 to 0.3 eV": 0.19, "0 to 1.5 eV": 0.35}, "shares_at_the_fermi_level_percent": {"Rh 4d": 53, "As 4p": 22, "Si 3p": 14, "As 4s": 4, "the rest": 8}, "states_at_the_fermi_level_per_eV_per_atom_of_its_element": {"Rh 4d": 0.16, "Si 3p": 0.085, "As 4s": 0.023, "As 4p": 0.13}}, "ground_state": {"method": "r²SCAN", "program": "our DFT code", "energy_above_hull_meV_per_atom": 40, "magnetic_order": "none"}, "notes_on_the_results": {"notes": ["Within 1.5 eV of the Fermi level the density of states, per eV and atom and averaged over about 0.1 eV, is highest (0.96) at −1.20 eV. Within 1.5 eV of the Fermi level it is lowest (0.15) at the Fermi level."]}, "run_times": {"this_property": ["Our DFT code, r²SCAN single point with density of states (8 atoms, 420 k-points, 2,508-point k-mesh for the density of states): 27 s on 16 vCPUs (AMD EPYC)."]}}